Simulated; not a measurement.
{"formula": "Y4AuTe2Se", "space_group": "P2/m", "property": "plasma frequency and Fermi velocity", "method": {"name": "r²SCAN+rVV10", "program": "The DFT code and BoltzTraP2 26.3.1", "known_error": "In our tests on 28 metals, its plasma frequencies missed the measured ones by 13% in the median and were mostly too high, most of all in the magnets Fe and FeSn, at 1.7 and 2.6 times the measured."}, "notes": ["BoltzTraP2 interpolated the bands from 708 irreducible k-points. The sums over the Fermi surface are at 300 K, without spin–orbit coupling. The plasma frequency is Drude's, unscreened. All electrons are taken to have one mean free path λ, which isn't calculated. Correlations that make electrons heavier are left out."], "structure": {"cell": {"a": 7.434, "b": 4.125, "c": 7.438, "beta": 108.35}, "sites": [["Y", "2m", 0.2532, 0, 0.7747], ["Y", "2n", 0.2342, 0.5, 0.2232], ["Au", "1a", 0, 0, 0], ["Te", "1f", 0, 0.5, 0.5], ["Te", "1g", 0.5, 0, 0.5], ["Se", "1e", 0.5, 0.5, 0]], "relaxed_in": "r²SCAN+rVV10", "starting_structure": "a calculated one from the Alexandria database"}, "values": {"plasma_frequency_eV": 2.66, "rms_fermi_velocity_1e5_m_per_s": 3.59, "resistivity_times_mean_free_path_1e-16_ohm_m2": 27.7, "lowest_plasma_frequency_eV": 2.21, "highest_plasma_frequency_eV": 2.89, "resistivity_times_mean_free_path_along_best_axis_1e-16_ohm_m2": 22.6, "resistivity_times_mean_free_path_along_worst_axis_1e-16_ohm_m2": 41.3}, "ground_state": {"method": "r²SCAN+rVV10", "program": "dft", "energy_above_hull_meV_per_atom": 23, "magnetic_order": "none"}, "notes_on_the_results": {"notes": ["The plasma frequency is 2.89 eV along b, 2.82 at 11° from the normal to the ab plane and 2.21 at 11° from a, with a root mean square of 2.66. On their own k-mesh, these sums have 0.57 states per eV and atom at the Fermi level.", "The resistivity times λ is 22.6 × 10⁻¹⁶ Ω m² along b, 25.0 at 5° from the normal to the ab plane and 41.3 at 5° from a, with a harmonic mean of 27.7."]}, "run_times": {"this_property": ["r²SCAN+rVV10 single point with band energies, 5 runs (8 atoms, 240 k-points): from 11 s (bands at 100 k-points) to 20 s (bands at 708 k-points) on 16 vCPUs (AMD EPYC), summing to 79 s.", "BoltzTraP2, band interpolation and Boltzmann transport, 3 runs (8 atoms, 4 bands): from 3 s (100 irreducible k-points) to 4 s (708 irreducible k-points) on 4 vCPUs (AMD EPYC), summing to 10 s.", "Together these used 22 vCPU-minutes."]}}